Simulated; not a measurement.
{"formula": "CaScTiPt2", "space_group": "I-4m2", "property": "Bader charges", "method": {"name": "r²SCAN, with Bader's analysis of the density", "program": "our DFT code", "known_error": "In our tests on over 100 crystals, our DFT code's and VASP's mean charges of an element differed by 0.01 e in the median, and by about 0.3 e at most, in perchlorates, where our DFT code's match a calculation with all the electrons."}, "notes": ["A Bader charge is not an oxidation state: in a salt it's usually smaller, and in an alloy it also counts how the atoms share the space.", "Our own script averages the atoms' charges, and gives any maximum of the density on a bond between two like atoms of a non-metal or metalloid to those atoms.", "Electrons between the atoms, as in an electride, count as an atom's unless the density has a maximum there.", "The values leave out spin–orbit coupling."], "structure": {"cell": {"a": 4.407, "c": 10.919}, "sites": [["Ca", "2a", 0, 0, 0], ["Sc", "2c", 0, 0.5, 0.25], ["Ti", "2d", 0, 0.5, 0.75], ["Pt", "4e", 0, 0, 0.3799]], "relaxed_in": "r²SCAN", "starting_structure": "a calculated one from the Alexandria database"}, "values": {"mean_charges_e": {"Ca": 1.42, "Sc": 1.52, "Ti": 1.33, "Pt": -2.14}, "mean_basin_volumes_Å3": {"Ca": 14.7, "Sc": 11.3, "Ti": 12.4, "Pt": 33.9}}, "ground_state": {"method": "r²SCAN", "program": "our DFT code", "energy_above_hull_meV_per_atom": 57, "magnetic_order": "none"}, "run_times": {"this_property": ["Our DFT code, r²SCAN single point with Bader charges (5 atoms, 864 k-points): 15 s on 4 vCPUs (AMD EPYC)."]}}